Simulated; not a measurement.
{"formula": "SrCu4Ag", "space_group": "F-43m", "property": "Bader charges", "method": {"name": "r²SCAN, with Bader's analysis of the density", "program": "our DFT code", "known_error": "In our tests on over 100 crystals, our DFT code's and VASP's mean charges of an element differed by 0.01 e in the median, and by about 0.3 e at most, in perchlorates, where our DFT code's match a calculation with all the electrons."}, "notes": ["A Bader charge is not an oxidation state: in a salt it's usually smaller, and in an alloy it also counts how the atoms share the space.", "Our own script averages the atoms' charges, and gives any maximum of the density on a bond between two like atoms of a non-metal or metalloid to those atoms.", "Electrons between the atoms, as in an electride, count as an atom's unless the density has a maximum there."], "structure": {"cell": {"a": 7.268}, "sites": [["Sr", "4a", 0, 0, 0], ["Cu", "16e", 0.6232, 0.6232, 0.6232], ["Ag", "4c", 0.25, 0.25, 0.25]], "relaxed_in": "r²SCAN", "starting_structure": "a calculated one from the Alexandria database"}, "values": {"mean_charges_e": {"Sr": 1.28, "Cu": -0.24, "Ag": -0.33}, "mean_basin_volumes_Å3": {"Sr": 15.9, "Cu": 14.9, "Ag": 20.5}}, "ground_state": {"method": "r²SCAN", "program": "our DFT code", "energy_above_hull_meV_per_atom": 107, "magnetic_order": "none"}, "notes_on_the_results": {"notes": ["The remaining notes are on the crystal's structure and ground state.", "Another structure of this formula, one from the Materials Project in space group Cmmm, lies 73 meV per atom below the crystal."]}, "run_times": {"this_property": ["Our DFT code, r²SCAN single point with Bader charges (6 atoms, 1,024 k-points): 19 s on 4 vCPUs (Intel Xeon)."]}}